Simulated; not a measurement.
{"formula": "CaNiAs", "space_group": "I4_1md", "property": "optical response and colour of a metal", "method": {"name": "r²SCAN", "program": "dft", "known_error": "In our tests on 21 metals, its reflectance near 633 nm missed the measured one by 4 percentage points in the median, but by 19 to 28 in copper, TiN and AuAl₂, and in an earlier test by 38 in VN."}, "notes": ["The spectrum is that of independent particles, without local fields or spin–orbit coupling. The free electrons' damping isn't calculated, but taken as 0.1 eV. The transitions between bands are smeared by 0.1 eV, and their lifetimes, which would smooth peaks and dips, are left out.", "A reflectance is a flat surface's at normal incidence, and the colour is that of its mirror reflection in daylight. They and ε are means over polarisations. The film is free-standing and has that mean ε, and the sunlight is AM1.5G. The sphere is far smaller than the wavelength, and a value for a range is a mean over photon energy.", "The lowest plasmon is taken as the first energy at which ε₁ rises through zero with an ε₂ under 2, or under 5 if that zero is sharp. The strongest peak of energy loss can lie far higher. Over 8 eV ε₁ often grazes zero, so the plasmon can be many eV wide, and another zero could have counted. Its energy hasn't been tested against measurement."], "values": {"unscreened_plasma_energy_of_free_electrons_eV": 3.78, "polarisation_of_plasmon_and_onset": "none, as they are those of the mean ε", "lowest_plasmon_eV": 14.72, "interband_onset_eV": null, "reflectance_percent": {"450 nm": 38, "550 nm": 51, "633 nm": 57, "650 nm": 57}, "permittivity_at_633_nm": {"ε1": -7.1, "ε2": 13}, "interband_ε2": {"0.5 eV": 11, "0.75 eV": 12, "1 eV": 15, "1.25 eV": 16, "1.5 eV": 19, "2 eV": 11, "3 eV": 4.8, "5 eV": 5.6}, "plasmonic_quality_−ε1/ε2_at_633_nm": 0.56, "colour_CIELAB": {"L*": 77, "a*": 0, "b*": 14, "C*": 14}, "sunlight_absorbed_by_an_opaque_piece_percent": 50, "daylight_through_a_10_nm_film_percent": 45, "width_of_hyperbolic_range_eV": 0.0, "absorption_of_a_small_sphere_in_water_um2_per_um3": {"400 to 700 nm": 32, "700 to 1350 nm": 7.9}, "mean_interband_ε2_from_800_to_2500_nm": 14}, "structure": {"cell": {"a": 4.063, "c": 13.806}, "sites": [["Ca", "4a", 0, 0, 0], ["Ni", "4a", 0, 0, 0.4149], ["As", "4a", 0, 0, 0.5826]], "relaxed_in": "r²SCAN", "starting_structure": "a calculated one from the Open Quantum Materials Database"}, "ground_state": {"method": "r²SCAN", "program": "dft", "energy_above_hull_meV_per_atom": 6, "magnetic_order": "none"}, "notes_on_the_results": {"notes": ["The mean ε₁ first rises through zero at 1.08 eV, but with an ε₂ of 14 that is too damped to count as a plasmon. The lowest zero that is sharp, or has little loss, is the plasmon at 14.72 eV.", "Up to 8 eV, the mean ε₂ of the transitions between bands has local peaks of 21 at 1.6 eV, 6.7 at 5.4 eV and 7.5 at 7.2 eV. It is already over 1 at 0.3 eV, the lowest energy that is looked at, so no onset is given. A clear window, in which it stays under 1 just above the plasmon, is looked for only where the plasmon lies under 5 eV.", "At 633 nm, by axis, ε is −1.3 + 12i across c and −19 + 15i along c. Depending on the polarisation, it reflects 47% across c and 77% along c, a contrast of 30 points.", "Between 0.5 and 5 eV, a small sphere of it in water absorbs with its most prominent peak at 2.88 eV, where its cross-section for each volume is 47 μm² per μm³ and ε is −1.5 + 3.5i for the polarisation that absorbs most. The sphere's plasmon needs ε₁ near −3.5 and a small ε₂.", "From 1.56 eV to 1.85 eV, ε₁ is negative for one polarisation and positive for another, and that is the widest of several such stretches. But to count as hyperbolic it has to be larger in size than ε₂ in both, and no such range is 0.05 eV wide. Within that stretch it comes nearest at 1.63 eV, where ε is 3.1 + 14i across c and −7.8 + 35i along c.", "The remaining notes are on the crystal's structure and ground state.", "The crystal lies 6 meV per atom above another structure of this formula, one from our own calculations in space group P6_3/mmc."]}, "run_times": {"this_property": ["r²SCAN single point with independent-particle optics (6 atoms, 512 k-points, 98 bands, k·p interpolation between the k-points): 2.5 min on 4 vCPUs (Intel Xeon)."]}}